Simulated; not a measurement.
{"formula": "Cu3PSe2S2", "space_group": "Pmn2_1", "property": "spontaneous polarisation and its reversal", "method": {"name": "r²SCAN, with a search for a non-polar structure from which the Berry phase could be followed, at 0 K", "program": "The DFT code, with our own scripts for that search", "known_error": "In our tests on eight crystals a second program repeated the reference's energy within about 4 meV per atom, but those references all had sound paths to their crystals, and lay less than 200 meV per atom above them."}, "notes": ["The reference was relaxed with its symmetry held, and is given with its own axes, origin and order of sites.", "The search went on to far references, which take a large shear, or a shift of over 1.2 Å for some atom or 0.56 Å as a root mean square.", "Of five far references that were found, DFT was given only the two that a learned potential, PET-OMat, chose after relaxing each itself. No value here is the potential's.", "The remaining notes are on the crystal's structure and ground state.", "r²SCAN puts Cu's and Ag's filled d levels too high, so such a compound's gap is typically 0.6 to 1.1 eV too narrow, and can close."], "caution": "Some of these results are doubtful; see the notes after them.", "values": {"spontaneous_polarisation_μC_per_cm2": null, "switching_barrier_upper_bound_meV_per_atom": null, "polar_well_depth_upper_bound_meV_per_atom": null, "ideal_switching_field_upper_bound_MV_per_cm": null, "reference_energy_above_the_crystal_meV_per_atom": 221, "reference_structure": {"space_group": "Pmmn", "origin_choice": 2, "cell": {"a": 4.947, "b": 9.314, "c": 6.009}, "sites": [["Cu", "2a", 0.25, 0.25, 0.1816], ["Cu", "4e", 0.25, 0.5012, 0.653], ["P", "2b", 0.25, 0.75, 0.1791], ["Se", "2a", 0.25, 0.25, 0.7523], ["Se", "2b", 0.25, 0.75, 0.7892], ["S", "4e", 0.25, 0.5016, 0.2614]]}}, "structure": {"cell": {"a": 7.371, "b": 6.509, "c": 6.238}, "sites": [["Cu", "2a", 0, 0.1721, 0], ["Cu", "4b", 0.2476, 0.3406, 0.4621], ["P", "2a", 0, 0.8188, 0.492], ["Se", "2a", 0, 0.1435, 0.6127], ["Se", "2a", 0, 0.8241, 0.1311], ["S", "4b", 0.2348, 0.6623, 0.6016]], "relaxed_in": "r²SCAN", "starting_structure": "a calculated one from the Materials Project"}, "ground_state": {"method": "r²SCAN", "program": "dft", "energy_above_hull_meV_per_atom": 18, "magnetic_order": "none"}, "notes_on_the_results": {"notes": ["No polarisation or barrier is given. The reference is a non-polar structure halfway to the reversed crystal, but it has no gap, or one under 0.15 eV, in r²SCAN (whose gaps are usually too narrow). Each atom is taken straight to a nearby place of its kind in the reversed copy, so routes on which a group turns far, and most on which layers slide, aren't tried.", "With no path to it, a reference this high says little of how firmly the crystal is polar, and no depth is given for the polar well.", "A far one, in space group I4/mmm, lies 224 meV per atom above the crystal. It gives no polarisation, since it has no gap, or one under 0.15 eV, in r²SCAN (whose gaps are usually too narrow).", "A far one, in space group Pmna, lies 258 meV per atom above the crystal. It gives no polarisation, since it has no gap, or one under 0.15 eV, in r²SCAN (whose gaps are usually too narrow)."]}, "run_times": {"this_property": ["r²SCAN relaxation, 7 runs (16 atoms): from 18 s (150 k-points, 6 steps) to 35 s (72 k-points, 22 steps) on 16 vCPUs (AMD EPYC), summing to 3.0 min.", "r²SCAN single point, 2 runs (16 atoms): 14 s (336 k-points) and 14 s (300 k-points) on 16 vCPUs (AMD EPYC).", "The learned potential PET-OMat, screening of polarisation-switching paths (16 atoms, 5 paths): 29 s on 4 vCPUs (AMD EPYC).", "Together these used 58 vCPU-minutes."]}}